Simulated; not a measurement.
{"formula": "C2H4BrN3", "space_group": "P2_1/c", "property": "orbital make-up of the electronic states", "method": {"name": "r²SCAN+rVV10, with Löwdin's projections of the states", "program": "our DFT code", "known_error": "In our tests on 61 crystals, our DFT code and VASP agreed within 0.05 eV on a centre and 1 point on a share nine times in ten, but another choice of orbitals often changes a share by 10 to 60% of itself, and typically moves a centre by 0.1 eV, or by 0.3 for an early metal's d and 0.7 for a metal's p."}, "notes": ["Our DFT code projects the states on free atoms' orbitals, made orthogonal by Löwdin's method, and our own script averages over energy, so counts and shares are approximate.", "A shell's centre is the mean energy of the middle 80% of its filled states, over all its element's atoms, and its marks are the means around their 10% and 90% points. Its count includes its share of the bonds, so a formally empty shell has one too.", "Energies are from the valence-band top, and states are counted down to −12 eV. A shell may have gaps between its marks, so its centre is a mean and needn't be a level. Weight in a distant band can pull a mark far out, and the centre too.", "The shares of the highest filled and the lowest empty state are means over any states that are degenerate with them. Those within 0.3 eV can differ, since a flatter band nearby can outweigh that state.", "The rest of the states lies in shells that aren't named, such as most elements' outer s, or in no orbital, as between the atoms.", "These states are calculated without spin–orbit coupling, which would split Br 4p.", "The remaining notes are on the crystal's structure and ground state.", "In a crystal of molecules, the gap in r²SCAN+rVV10 was typically 35 to 45% narrower than by G₀W₀ in our tests."], "caution": "Some of these results are doubtful; see the notes after them.", "values": {"filled_shells": {"C 2p": {"electrons_per_atom": 2.4, "centre_eV": -6.02, "lower_mark_eV": -10.5, "upper_mark_eV": -1.8}, "H 1s": {"electrons_per_atom": 0.5, "centre_eV": -7.54, "lower_mark_eV": -10.9, "upper_mark_eV": -5.4}, "N 2p": {"electrons_per_atom": 3.3, "centre_eV": -5.75, "lower_mark_eV": -11.0, "upper_mark_eV": -2.1}, "Br 4p": {"electrons_per_atom": 5.7, "centre_eV": -0.3, "lower_mark_eV": -0.7, "upper_mark_eV": -0.1}}, "shares_within_0.3_eV_of_the_valence_band_top_percent": {"Br 4p": 95, "N 2p": 2, "C 2p": 1, "H 1s": 1, "the rest": 1}, "shares_within_0.3_eV_of_the_conduction_band_bottom_percent": {"C 2p": 48, "N 2p": 45, "Br 4p": 1, "H 1s": 1, "the rest": 6}, "shares_of_the_highest_filled_state_percent": {"Br 4p": 97, "N 2p": 1, "C 2p": 1, "the rest": 1}, "shares_of_the_lowest_empty_state_percent": {"C 2p": 47, "N 2p": 45, "H 1s": 1, "the rest": 6}}, "structure": {"cell": {"a": 4.832, "b": 10.167, "c": 9.741, "beta": 104.56}, "sites": [["C", "4e", 0.0112, 0.176, 0.117], ["C", "4e", 0.1647, 0.6485, -0.0022], ["H", "4e", 0.0615, 0.0971, 0.1928], ["H", "4e", 0.2633, 0.1377, 0.9712], ["H", "4e", 0.2862, 0.7042, 0.8113], ["H", "4e", 0.2908, 0.5609, 0.0285], ["N", "4e", 0.0161, 0.1946, 0.4345], ["N", "4e", 0.1233, 0.196, 0.0087], ["N", "4e", 0.1737, 0.7261, 0.8857], ["Br", "4e", 0.4647, 0.063, 0.7955]], "relaxed_in": "r²SCAN+rVV10", "starting_structure": "a measured one from the Crystallography Open Database"}, "ground_state": {"method": "r²SCAN+rVV10", "program": "our DFT code", "energy_above_hull_meV_per_atom": 216, "magnetic_order": "none"}, "notes_on_the_results": {"notes": ["What a shell has below the lowest energy that is counted, as in the 2s bands of N, O and F, is left out, so its count can be short. That limit may run through a band here, so the marks and centres of C 2p, H 1s and N 2p may depend on it.", "The remaining notes are on the crystal's structure and ground state.", "Its volume ends 5% smaller than in the measured structure from which it began. The calculation leaves out thermal and zero-point expansion."]}, "run_times": {"this_property": ["Our DFT code, r²SCAN+rVV10 single point with density of states (40 atoms, 54 k-points, 432-point k-mesh for the density of states): 63 s on 16 vCPUs (AMD EPYC)."]}}